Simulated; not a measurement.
{"formula": "WSI", "space_group": "F-43m", "property": "relaxed structure and formation energy", "method": {"name": "r²SCAN", "program": "our DFT code", "known_error": "On oxides and halides in our tests, it missed measured formation enthalpies by 0.07 eV per atom and volumes by 1% on average. Its competing phases and elements may have used any of our builds. Put on one zero, their energies agreed within 0.13 meV per atom in nine of ten, but about one magnetic run in fifty ended in another state."}, "notes": ["A learned potential took the relaxation's first steps, and DFT finished it. No distortion of lower symmetry was looked for, except any that an order of spins or orbitals brings, so the crystal may be unstable against one.", "The values with spin–orbit coupling rest on a further run, with no atom moved. All the others leave it out. In our tests on six compounds, our DFT code and VASP differed by 0.01 eV per atom on average in the coupling's effect on the formation energy.", "The hull is built from a list of measured and predicted phases of these elements, in the same method. Most of those were relaxed by a learned potential and then loosely by DFT, which in a few left the potential's cell as it was.", "In our tests the cohesive energies of 22 transition metals missed by 0.4 eV per atom on average, and a compound carries its elements' errors in proportion.", "The formation energy is relative to bcc W, orthorhombic S₈ and solid I₂.", "Our list of phases has no other structure of this formula, so none was compared.", "The gap in r²SCAN is typically 20 to 30% too narrow, by our tests.", "With spin–orbit coupling a gap in r²SCAN is usually too narrow, so it needn't be nearer the real one than the gap without."], "values": {"formation_energy_eV_per_atom": -0.509, "energy_above_hull_meV_per_atom": 76, "cohesive_energy_eV_per_atom": 4.57, "band_gap_eV": 1.33, "gap_is_direct": false, "least_direct_gap_eV": 1.4, "density_g_per_cm3": 8.0, "volume_Å3_per_atom": 23.72, "magnetic_order": "none", "formation_energy_with_spin_orbit_eV_per_atom": -0.477, "band_gap_with_spin_orbit_eV": 1.19, "least_direct_gap_with_spin_orbit_eV": 1.28, "dimensions_of_bonding": 3, "is_polar": false, "nearest_neighbours_Å": {"W–S": 2.37, "W–I": 2.96}, "neighbours": {"W": "3 S at 2.37 Å, 3 W at 2.76 Å and 3 I at 2.96 Å [WS₃I₃ octahedron, angles 76 to 106°]", "S": "3 W at 2.37 Å", "I": "3 W at 2.96 Å"}, "lowest_mixture_of_other_formulas": [{"formula": "WI2", "space_group": "Cmce", "share_of_atoms": 0.5, "formation_energy_eV_per_atom": -0.263, "structure_is_from": "the Materials Project"}, {"formula": "WS2", "space_group": "P6_3/mmc", "share_of_atoms": 0.5, "formation_energy_eV_per_atom": -0.907, "structure_is_from": "the Materials Project"}], "energy_above_that_mixture_meV_per_atom": 76}, "structure": {"cell": {"a": 10.441}, "sites": [["W", "16e", 0.0935, 0.0935, 0.0935], ["S", "16e", 0.872, 0.872, 0.872], ["I", "16e", 0.3734, 0.3734, 0.3734]], "relaxed_in": "r²SCAN", "before_relaxation": {"source": "a calculated one from the Alexandria database", "space_group": "F-43m", "cell": {"a": 10.464}, "sites": [["W", "16e", 0.0945, 0.0945, 0.0945], ["S", "16e", 0.8718, 0.8718, 0.8718], ["I", "16e", 0.3731, 0.3731, 0.3731]]}}, "notes_on_the_results": {"notes": ["Through its 3 S and 3 I, W shares edges with 6 W.", "No moments survive from a start with parallel spins.", "The band gap is indirect, from Γ to X. The least direct gap lies at X."]}, "run_times": {"relaxation_and_ground_state": ["The learned potential PET-MAD, first guess at the structure, which DFT may not use (12 atoms): 12 s on 4 vCPUs (AMD EPYC).", "Our DFT code, r²SCAN single point, 3 runs (12 atoms): from 6 s (3×3×3 k-mesh) to 12 s (5×5×5 k-mesh) on 4 vCPUs (Intel Xeon), summing to 27 s.", "Our DFT code, r²SCAN relaxation (12 atoms, 3×3×3 k-mesh, 5 steps): 13 s on 4 vCPUs (Intel Xeon).", "Our DFT code, r²SCAN single point with band energies, 2 runs (12 atoms, 3×3×3 k-mesh): 8 s (bands at 5 k-points) and 16 s (bands at 21 k-points) on 4 vCPUs (Intel Xeon).", "Our DFT code, r²SCAN+SOC single point with band energies, 2 runs (12 atoms, 3×3×3 k-mesh): 11 s (bands at 9 k-points) and 14 s (with a search for the band edges over many further k-points) on 16 vCPUs (Intel Xeon).", "Together these used 12 vCPU-minutes."]}}